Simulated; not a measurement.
{"material": "amorphous SiO₂/largely crystalline HfO₂ with an oxide layer of 75% Nb and 25% Ac", "family": "dipole layers between amorphous silica and largely crystalline hafnia", "design": {"dopant": "Ac", "codopant": "Nb", "share": 75}, "added_cations_1e14_per_cm2": {"Ac": 1.81, "Nb": 5.44}, "method": "Learned potentials made this structure. NEP89 quenched the two films, and PET-MAD relaxed them, and then, with every mass set to 25 u, melted the middle of the stack at 5000 K, held it at 3200 K for 4.5 ps, cooled it to 1400 K in 9 ps and then to 100 K, and relaxed it. r²SCAN at 500 eV (PAW, Γ point, dipole correction) then relaxed it for up to 12 steps, towards 0.12 eV/Å. Atoms tagged 0 stayed where the potentials put them, and those tagged 2 moved as one body. The undoped stacks' and crystalline oxides' values were calculated beforehand in the DFT code, with the same PAW files. A threshold shift is the vacuum step of a blank, which is the same stack with a layer of HfO₂, less this stack's.", "check_against_measurements": "This method missed its check: for six elements, differences between mean shifts were 0.32 V off, where 0.25 was allowed and predicting no change gives 0.44. That supports a large change's direction, and not its size. The other quantities are unchecked. No measured shift was compared for Ac. No measured shift was compared for Nb.", "limits": "There is no silicon channel, gate metal or fixed charge, and the layer was put at the interface by hand. The potentials have no explicit long-range electrostatics. PET-MAD's energies favour large dipoles more than r²SCAN's do, so it probably exaggerates differences between layers. The slab's free faces can set its gap. The melt's height is fixed by an assumed volume for each oxide, which the added thickness mostly repeats.", "note": "This is one small glass. Its step scatters from glass to glass by 0.6 to 1.2 V, depending on the layer, so only the mean of many is a prediction. A state's shares are as the DFT code divides it among the atoms, and another division would give other shares.", "zero_of_the_shifts": "The blank only adds HfO₂ to HfO₂, which should shift nothing, yet its vacuum step lies 0.26 ± 0.05 V from that of the stack with no layer, for an unknown cause. So the zero of these shifts is unsure by about that much, and those from the blank were mostly more negative than the measured ones. This layer's mean shift is negative from the blank and positive from the stack with no layer, so the calculation doesn't show which way it moves a threshold.", "threshold_shift_of_all_cells_V": {"mean": -0.181, "standard_error": 0.074, "cells": 128, "mean_from_the_stack_with_no_layer": 0.084}, "r2SCAN": {"vacuum_step_hafnia_less_silica_eV": -2.289, "slab_gap_eV": 2.97, "highest_filled_state_shares": {"Si": 0.04, "O": 0.95, "Hf": 0.0, "Nb": 0.01, "Ac": 0.01}, "lowest_empty_state_shares": {"Si": 0.0, "O": 0.31, "Hf": 0.05, "Nb": 0.64, "Ac": 0.0}, "threshold_shift_V": 0.494, "largest_force_left_eV_per_angstrom": 0.116, "dopants": {"Ac": {"effective_coordination_number": 5.04, "oxygen_bond_angstrom": 2.514, "share_of_its_oxygens_on_Si": 0.27, "share_of_its_oxygens_on_Hf": 0.45}, "Nb": {"effective_coordination_number": 4.54, "oxygen_bond_angstrom": 1.927, "share_of_its_oxygens_on_Si": 0.04, "share_of_its_oxygens_on_Hf": 0.75}}, "Si_O_Si_bridges": 46, "oxygens_on_one_Si": 4, "O_O_bonds": 0}, "structure_from_the_learned_potentials": {"cell_angstrom": [10.5, 10.5, 30.0], "elements": "Si O O Si O O Si O O O O O O O O O O O Si Si O Si O O O O Si Si O O Si O O Si Si O Si O Si Si O O O O Si Si O O O O O O O Si Si O O O Si Si Si O O Si O O O Si O O O Si O O O O Hf O O O O Hf O O O O Hf O O O O O O Hf O Hf O O Hf O O O O Hf Hf Hf Hf Hf O Hf Hf Hf Hf O Hf Hf Hf O Hf O O O O Hf O Hf O O O O O O O O O O Hf O O Hf O Hf O O O Nb O Nb O O O O O O O O O O Nb Ac O O Nb O Ac O O Nb Nb O", "tags": "00100110100011011001000010011011101100100111100001101101110010010111010111121121111211222212122221221222112121112122112211122111221212221122211211111111111111111111111111", "positions_angstrom": [[9.808, 4.388, 6.121], [6.827, 3.411, 7.915], [6.797, 7.183, 15.322], [0.954, 9.727, 6.569], [6.502, 7.398, 5.573], [5.009, 6.828, 9.912], [3.008, 4.516, 9.275], [2.878, 5.903, 8.477], [8.515, 7.554, 9.918], [0.759, 0.532, 5.583], [5.803, 4.938, 6.125], [9.678, 7.114, 7.577], [9.757, 6.571, 12.134], [1.06, 3.107, 19.245], [9.866, 4.404, 7.736], [3.0, 8.291, 9.384], [4.413, 1.016, 11.657], [4.779, 7.23, 7.41], [6.358, 0.833, 6.557], [8.735, 0.172, 11.289], [8.28, 4.0, 5.727], [10.03, 7.358, 6.014], [0.396, 3.266, 5.629], [7.738, 0.859, 7.456], [6.178, 4.578, 10.274], [0.888, 8.255, 5.888], [6.811, 3.658, 6.319], [9.634, 7.844, 11.077], [2.348, 9.883, 11.303], [4.859, 0.7, 7.273], [10.392, 3.996, 9.194], [2.484, 7.29, 11.934], [6.215, 2.696, 12.591], [3.263, 0.778, 7.707], [5.836, 3.427, 9.186], [3.558, 4.8, 10.806], [3.914, 7.117, 8.753], [10.159, 9.804, 7.591], [5.958, 1.531, 11.496], [6.037, 6.415, 6.768], [4.265, 3.652, 8.734], [6.159, 4.602, 14.362], [6.054, 2.032, 9.955], [1.524, 3.95, 9.241], [5.092, 5.589, 10.931], [0.844, 1.93, 6.434], [7.196, 6.24, 7.927], [6.655, 10.052, 5.576], [10.175, 5.834, 5.447], [1.849, 1.924, 11.458], [9.616, 5.037, 10.176], [2.39, 1.992, 6.997], [0.561, 8.147, 10.389], [2.96, 0.815, 10.924], [7.415, 8.677, 5.97], [9.101, 9.185, 11.818], [10.121, 2.608, 9.998], [3.159, 0.963, 9.315], [9.21, 0.554, 8.102], [8.287, 7.394, 8.345], [0.271, 2.353, 11.47], [6.299, 2.237, 5.712], [8.869, 8.301, 5.326], [2.133, 8.351, 10.795], [10.222, 1.77, 7.633], [9.752, 1.224, 12.05], [7.169, 0.453, 11.664], [7.162, 3.645, 13.519], [7.6, 8.695, 7.612], [8.96, 0.272, 9.677], [2.43, 9.941, 7.237], [9.526, 4.984, 11.811], [6.302, 2.829, 20.471], [1.244, 8.281, 19.299], [6.26, 5.546, 20.92], [6.237, 9.076, 24.663], [8.028, 7.547, 16.936], [2.694, 0.3, 20.787], [2.739, 9.079, 24.665], [0.734, 5.545, 18.912], [9.756, 0.292, 21.012], [6.247, 4.329, 18.859], [6.616, 6.083, 17.576], [4.484, 6.673, 22.661], [6.388, 8.93, 17.572], [8.21, 5.075, 19.219], [4.482, 2.676, 24.237], [9.735, 6.637, 24.622], [0.986, 9.398, 22.852], [2.736, 3.824, 24.674], [10.186, 3.526, 17.119], [6.233, 1.383, 24.608], [9.537, 2.744, 20.4], [2.736, 0.013, 23.131], [0.978, 1.428, 22.652], [6.238, 0.014, 23.135], [4.482, 1.423, 22.651], [4.453, 5.482, 19.069], [9.737, 0.017, 23.138], [9.737, 9.081, 24.67], [6.334, 8.037, 20.544], [4.487, 9.396, 22.846], [7.986, 1.427, 22.656], [4.487, 7.93, 24.241], [0.982, 1.578, 20.544], [7.886, 1.543, 20.474], [0.983, 2.675, 24.242], [2.77, 4.247, 19.377], [6.23, 3.824, 24.664], [0.801, 6.778, 20.586], [8.069, 6.663, 20.562], [9.76, 9.353, 19.384], [7.988, 7.93, 24.242], [9.722, 8.031, 20.949], [6.234, 5.264, 23.141], [2.734, 5.265, 23.147], [4.615, 6.837, 20.513], [2.517, 4.127, 17.348], [0.986, 7.932, 24.247], [9.734, 1.385, 24.612], [2.968, 1.218, 17.518], [2.87, 2.873, 20.875], [0.76, 0.32, 18.941], [9.736, 5.267, 23.148], [7.989, 6.676, 22.66], [7.677, 2.01, 16.444], [9.782, 5.463, 21.055], [8.383, 7.766, 18.94], [7.986, 4.15, 22.855], [7.99, 9.398, 22.849], [2.689, 5.817, 20.908], [2.736, 6.636, 24.618], [5.722, 3.884, 16.894], [2.732, 1.382, 24.603], [0.985, 4.151, 22.86], [6.239, 6.634, 24.612], [2.667, 9.923, 18.697], [1.188, 4.717, 14.935], [4.481, 4.147, 22.85], [7.984, 2.678, 24.242], [9.733, 3.826, 24.674], [4.537, 1.68, 20.538], [3.325, 2.861, 15.31], [0.982, 6.678, 22.664], [3.955, 6.185, 15.507], [9.789, 3.982, 18.9], [7.889, 10.445, 19.204], [5.728, 5.758, 15.795], [8.184, 4.46, 12.536], [6.178, 0.308, 21.047], [8.984, 0.632, 16.301], [5.129, 5.928, 12.453], [7.885, 2.76, 18.36], [7.946, 2.845, 14.683], [9.483, 6.377, 16.473], [5.785, 1.304, 16.394], [0.201, 3.853, 12.214], [0.189, 9.166, 14.747], [1.407, 3.28, 16.02], [1.122, 6.924, 16.758], [1.91, 9.356, 16.896], [4.698, 0.296, 18.997], [4.275, 2.34, 16.832], [4.423, 2.976, 18.842], [2.971, 5.466, 13.228], [0.904, 1.533, 15.482], [9.796, 8.928, 17.321], [0.258, 10.253, 16.092], [6.073, 9.467, 19.236], [4.057, 8.418, 19.38]]}, "structure_after_r2SCAN": {"cell_angstrom": [10.5, 10.5, 30.0], "elements": "Si O O Si O O Si O O O O O O O O O O O Si Si O Si O O O O Si Si O O Si O O Si Si O Si O Si Si O O O O Si Si O O O O O O O Si Si O O O Si Si Si O O Si O O O Si O O O Si O O O O Hf O O O O Hf O O O O Hf O O O O O O Hf O Hf O O Hf O O O O Hf Hf Hf Hf Hf O Hf Hf Hf Hf O Hf Hf Hf O Hf O O O O Hf O Hf O O O O O O O O O O Hf O O Hf O Hf O O O Nb O Nb O O O O O O O O O O Nb Ac O O Nb O Ac O O Nb Nb O", "tags": "00100110100011011001000010011011101100100111100001101101110010010111010111121121111211222212122221221222112121112122112211122111221212221122211211111111111111111111111111", "positions_angstrom": [[9.808, 4.388, 6.121], [6.827, 3.411, 7.915], [6.829, 7.339, 15.234], [0.954, 9.727, 6.569], [6.502, 7.398, 5.573], [5.028, 6.846, 9.888], [3.017, 4.52, 9.278], [2.878, 5.903, 8.477], [8.512, 7.561, 9.918], [0.759, 0.532, 5.583], [5.803, 4.938, 6.125], [9.678, 7.114, 7.577], [9.752, 6.599, 12.135], [1.071, 3.343, 19.227], [9.866, 4.404, 7.736], [2.996, 8.29, 9.38], [4.401, 1.056, 11.669], [4.779, 7.23, 7.41], [6.358, 0.833, 6.557], [8.722, 0.188, 11.288], [8.28, 4.0, 5.727], [10.03, 7.358, 6.014], [0.396, 3.266, 5.629], [7.738, 0.859, 7.456], [6.195, 4.595, 10.252], [0.888, 8.255, 5.888], [6.811, 3.658, 6.319], [9.628, 7.868, 11.074], [2.368, 9.886, 11.31], [4.859, 0.7, 7.273], [10.411, 4.014, 9.188], [2.472, 7.293, 11.918], [6.21, 2.732, 12.596], [3.263, 0.778, 7.707], [5.838, 3.435, 9.183], [3.585, 4.822, 10.798], [3.914, 7.117, 8.753], [10.159, 9.804, 7.591], [5.952, 1.556, 11.504], [6.037, 6.415, 6.768], [4.265, 3.652, 8.734], [6.201, 4.698, 14.322], [6.053, 2.049, 9.964], [1.54, 3.932, 9.231], [5.124, 5.618, 10.909], [0.844, 1.93, 6.434], [7.196, 6.24, 7.927], [6.655, 10.052, 5.576], [10.175, 5.834, 5.447], [1.829, 1.92, 11.435], [9.681, 5.084, 10.167], [2.39, 1.992, 6.997], [0.551, 8.184, 10.387], [2.958, 0.822, 10.921], [7.415, 8.677, 5.97], [9.082, 9.201, 11.82], [10.099, 2.64, 9.997], [3.167, 0.961, 9.315], [9.21, 0.554, 8.102], [8.287, 7.394, 8.345], [0.258, 2.368, 11.46], [6.299, 2.237, 5.712], [8.869, 8.301, 5.326], [2.129, 8.36, 10.788], [10.222, 1.77, 7.633], [9.741, 1.242, 12.046], [7.162, 0.481, 11.674], [7.173, 3.709, 13.478], [7.6, 8.695, 7.612], [8.957, 0.282, 9.679], [2.43, 9.941, 7.237], [9.549, 5.014, 11.793], [6.308, 3.021, 20.404], [1.275, 8.51, 19.267], [6.275, 5.742, 20.841], [6.253, 9.287, 24.572], [8.022, 7.714, 16.856], [2.699, 0.487, 20.707], [2.754, 9.29, 24.574], [0.724, 5.762, 18.795], [9.762, 0.49, 20.923], [6.271, 4.51, 18.772], [6.616, 6.263, 17.501], [4.499, 6.884, 22.569], [6.364, 9.123, 17.469], [8.221, 5.268, 19.138], [4.497, 2.886, 24.146], [9.751, 6.848, 24.53], [1.001, 9.609, 22.76], [2.751, 4.035, 24.583], [10.209, 3.597, 17.079], [6.248, 1.594, 24.516], [9.542, 2.944, 20.308], [2.751, 0.224, 23.04], [0.993, 1.639, 22.56], [6.253, 0.225, 23.043], [4.497, 1.634, 22.56], [4.48, 5.656, 18.995], [9.752, 0.228, 23.046], [9.753, 9.292, 24.578], [6.322, 8.221, 20.474], [4.502, 9.607, 22.754], [8.001, 1.638, 22.564], [4.503, 8.14, 24.15], [0.982, 1.77, 20.454], [7.895, 1.748, 20.372], [0.998, 2.886, 24.15], [2.816, 4.409, 19.293], [6.246, 4.035, 24.573], [0.821, 6.966, 20.481], [8.073, 6.861, 20.471], [9.764, 9.542, 19.297], [8.004, 8.141, 24.151], [9.728, 8.212, 20.844], [6.249, 5.475, 23.049], [2.75, 5.476, 23.056], [4.62, 7.02, 20.426], [2.527, 4.238, 17.278], [1.002, 8.143, 24.155], [9.749, 1.596, 24.521], [2.972, 1.406, 17.447], [2.906, 3.052, 20.794], [0.759, 0.53, 18.848], [9.751, 5.478, 23.057], [8.004, 6.887, 22.568], [7.71, 2.113, 16.394], [9.8, 5.662, 20.969], [8.305, 8.023, 18.88], [8.002, 4.361, 22.763], [8.005, 9.609, 22.758], [2.698, 5.995, 20.822], [2.751, 6.848, 24.526], [5.707, 4.062, 16.835], [2.747, 1.593, 24.511], [1.0, 4.362, 22.768], [6.254, 6.845, 24.521], [2.672, 10.095, 18.63], [1.15, 4.841, 14.918], [4.496, 4.358, 22.758], [7.999, 2.889, 24.15], [9.748, 4.037, 24.582], [4.559, 1.853, 20.443], [3.33, 3.017, 15.213], [0.997, 6.889, 22.572], [3.997, 6.332, 15.447], [9.808, 4.186, 18.815], [7.9, 10.663, 19.092], [5.765, 5.909, 15.713], [8.185, 4.489, 12.47], [6.205, 0.494, 20.957], [8.996, 0.724, 16.233], [5.194, 5.974, 12.42], [7.882, 2.938, 18.286], [7.985, 2.924, 14.636], [9.421, 6.458, 16.508], [5.799, 1.472, 16.326], [0.205, 3.865, 12.211], [0.244, 9.198, 14.728], [1.412, 3.384, 15.957], [1.103, 7.094, 16.583], [1.923, 9.528, 16.838], [4.719, 0.462, 18.921], [4.29, 2.509, 16.743], [4.447, 3.138, 18.759], [3.034, 5.471, 13.226], [0.92, 1.646, 15.38], [9.832, 9.047, 17.254], [0.285, 10.375, 16.004], [6.103, 9.636, 19.145], [4.071, 8.595, 19.305]]}, "run_times": ["melt and quench of 2 cells with the learned potential PET-MAD, 64 runs (170 atoms): 3,037 to 6,193 s each on 4 vCPUs (AMD EPYC, Intel Xeon).", "r²SCAN relaxation, 128 runs (170 atoms): 350 to 2,711 s each on 16 vCPUs (AMD EPYC, Intel Xeon).", "HSE06 single point, 4 runs (170 atoms): 1,071 to 3,193 s each on 16 vCPUs (AMD EPYC, Intel Xeon)."]}